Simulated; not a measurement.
{"formula": "Fr2OsF6", "space_group": "P-3m1", "property": "magnetic ground state among collinear orders", "method": {"name": "r²SCAN", "program": "dft", "known_error": "On insulators without a U in our tests, it told rightly whether a magnet has a net moment or is an antiferromagnet in 124 of 135, missed measured ordered moments by 0.4 μB on average, and gave an order to 9 of 22 that really have none."}, "notes": ["The moments are spins alone, and a site's is that within a sphere whose radius is about 0.4 of its atom's shortest bond. That holds only a third to three quarters of a 4d or 5d ion's spin.", "The values with spin–orbit coupling rest on a further run, with no atom moved and the spins started along c. All the others leave it out.", "Nearly all the compounds of Fr from which the hull is built are copies of like elements' compounds, so a missing competing phase is likelier than usual.", "The magnetic orders were compared without spin–orbit coupling, which is strong on Os, and can change which is lowest."], "caution": "Some of these results are doubtful; see the notes after them.", "structure": {"cell": {"a": 6.391, "c": 5.079}, "sites": [["Fr", "2d", "1/3", "2/3", 0.2949], ["Os", "1a", 0, 0, 0], ["F", "6i", 0.1473, 0.8527, 0.7875]], "relaxed_in": "r²SCAN", "starting_structure": "a guess, made by putting other elements into another crystal's structure, with its cell estimated from like compounds, by learned potentials and a fit to DFT's volumes"}, "values": {"magnetic_order": "antiferromagnetic", "kind_of_order_is_decided_in_this_method": false, "net_moment_μB_per_formula_unit": 0.0, "site_moments_μB": {"Os": [1.0, -1.0], "F": [0.1, -0.1, 0.04, -0.04]}, "with_spin_orbit": {"sizes_of_spin_moments_μB": {"Os": 0.94}}, "without_it_on_the_same_k_points": {"sizes_of_spin_moments_μB": {"Os": 1.0}}, "list_of_orders_from_another_structure_or_filling": [{"order": "the ground state's order (spins opposed in all of the Os–Os pairs at 5.08 Å and 2/3 at 6.38 Å)", "energy_meV_per_magnetic_atom": -144}, {"order": "spins opposed in half of the Os–Os pairs at 5.08 Å and 2/3 at 6.38 Å", "energy_meV_per_magnetic_atom": -144}, {"order": "spins opposed in none of the Os–Os pairs at 5.08 Å and 2/3 at 6.38 Å", "energy_meV_per_magnetic_atom": -136}, {"order": "parallel spins", "energy_meV_per_magnetic_atom": 0}]}, "ground_state": {"method": "r²SCAN", "program": "dft", "energy_above_hull_meV_per_atom": 0}, "notes_on_the_results": {"notes": ["By their coarse meshes of k-points, the list's energies can be several meV off.", "The magnetic order is undecided, since the lowest states are too close to rank with confidence. One of them has a net moment of 2.0 μB per formula unit, and the values are for another. Spins are opposed in all of the Os–Os pairs at 5.08 Å and in 2/3 at 6.39 Å. The spins form alternating (011) layers, 3.7 Å apart.", "This is the lowest state found from eight collinear starts. The list's distances and energies, per Os, are from rougher runs with fewer k-points, on the structure to which parallel spins first relaxed. With the two compared states relaxed and with the full k-points, this state lies 0.3 meV per Os below parallel spins. The list leaves out further states, from +1.9 up. In the list, the state at 0 is a metal.", "The starting structure's symmetry leaves electrons in a partly filled degenerate level, which this order's lower symmetry splits. Parallel spins weren't found with the same distortion, so the small difference between the two may hold more than a coupling of the spins.", "In its magnetic order, a distortion strains the crystal by up to 1.6% and shifts atoms by up to 0.10 Å, which is averaged out in the structure that is given. Before that averaging, Os has 6 F (2 at 1.92 and 4 at 1.98 Å).", "The list is from before parallel spins gained 178 meV per Os, so its differences hold much of that gain, and aren't couplings of the spins.", "Without a U, the gap in r²SCAN of a compound with moments on an open d shell can be several times too narrow.", "By the formula's charges, its Os has four 5d electrons, and in an octahedron spin–orbit coupling usually leaves such an ion with no moment (J = 0). So the real crystal may well have no moments on Os, and no order of them. In our tests K₂OsBr₆ and Ba₂YIrO₆ kept their moments even with the coupling, though both are really non-magnetic (Warzanowski et al., doi:10.1103/PhysRevB.108.125120, 2023; and Hammerath et al., arXiv:1707.06027, 2017)."]}}